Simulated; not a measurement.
{"formula": "MgHg2S3", "space_group": "Imm2", "property": "second-order optical susceptibility", "method": {"name": "r²SCAN perturbation theory to third order, for the electrons at low frequency with the ions held, on the structure from r²SCAN+rVV10", "program": "The DFT code, with our own scripts for the figures over directions", "known_error": "In our tests on CdTe, ZnGeP₂, GaAs and ZnO, whose gaps in r²SCAN are under 1.5 eV, the largest entries were 1.2, 1.2, 1.35 and 3.2 times those measured with infrared light (ZnO's by Zu et al., arXiv:2304.14532), and a smaller entry was far rougher."}, "notes": ["The response has local fields but no excitons, and keeps r²SCAN's own gap, which is about 1.0 eV on its k-mesh, though a mesh can miss the band edges.", "d is half of χ⁽²⁾, in Voigt's notation with x, y and z along a, b and c. Symmetry, and Kleinman's at low frequency, gives the entries that aren't listed, and all change sign in the inverted crystal.", "A powder's d is Kurtz and Perry's root mean square over orientations, which ignores phase matching. The largest d is a size, without its sign.", "The tests that give the known error had no compound of Hg.", "The values leave out spin–orbit coupling.", "The remaining notes are on the crystal's structure and ground state.", "Without spin–orbit coupling, a narrow gap in r²SCAN+rVV10 of a compound of Sb, Te, Hg or Tl can be too wide as well as too narrow."], "values": {"powder_d_pm_per_V": 29.7, "largest_d_with_pump_and_harmonic_polarised_alike_pm_per_V": 40.8, "light_polarised_for_that_d": "at θ = 54° from z and φ = 90° from x", "d_pm_per_V": {"d31": -35.4, "d32": 35.0, "d33": 2.32}, "refractive_indices_for_light_polarised": {"along a": 2.609, "along b": 2.535, "along c": 2.52}, "miller_ratio_pm_per_V": 0.176}, "structure": {"cell": {"a": 4.125, "b": 12.313, "c": 5.781}, "sites": [["Mg", "2a", 0, 0, 0], ["Hg", "4d", 0, 0.3348, 0.0057], ["S", "2b", 0, 0.5, 0.2739], ["S", "4d", 0, 0.161, 0.2455]], "relaxed_in": "r²SCAN+rVV10", "starting_structure": "a calculated one from the Alexandria database"}, "ground_state": {"method": "r²SCAN+rVV10", "program": "dft", "energy_above_hull_meV_per_atom": 54, "magnetic_order": "none"}, "notes_on_the_results": {"notes": ["Miller's ratio is the powder's d over the cube of the mean linear susceptibility. The run bounds its own numerical error at 0.02 pm/V in an entry of d."]}, "run_times": {"this_property": ["r²SCAN DFPT Raman tensors and χ⁽²⁾ with their ground state (6 atoms, 72 k-points, 1,125-point k-mesh for the density and further k-points of its own for the field's response): 6.1 min on 16 vCPUs (AMD EPYC)."]}}